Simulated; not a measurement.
{"formula": "Y2ScRh5Si2", "space_group": "P4/mbm", "property": "electric field gradients and quadrupole couplings", "method": {"name": "r²SCAN", "program": "dft", "known_error": "In our tests on 74 crystals, 83 quadrupole couplings of various elements lay typically 10% from the measured ones, and within 25% four times in five, though small ones can be far off."}, "notes": ["The gradients are for atoms at rest. Vzz is the tensor's principal value of largest size. A coupling is the size of eQVzz/h, for the isotope's tabulated quadrupole moment Q (Stone, IAEA, INDC(NDS)-0833, 2021). A site's number counts its element's sites in the structure's order."], "caution": "Some of these results are doubtful; see the notes after them.", "values": {"sites": {"Y": {"Vzz_1e21_V_per_m2": -4.36, "asymmetry": 0.97}, "Sc": {"Vzz_1e21_V_per_m2": -0.37, "asymmetry": 0.0, "Vzz_axis": "along c", "isotope": "45Sc", "quadrupole_coupling_size_MHz": 1.98, "highest_NQR_line_MHz": 0.423}, "Rh1": {"Vzz_1e21_V_per_m2": 4.01, "asymmetry": 0.93}, "Rh2": {"Vzz_1e21_V_per_m2": 3.85, "asymmetry": 0.67}, "Si": {"Vzz_1e21_V_per_m2": -1.21, "asymmetry": 0.48}}}, "structure": {"cell": {"a": 9.845, "c": 3.453}, "sites": [["Y", "4g", 0.1747, 0.6747, 0], ["Sc", "2a", 0, 0, 0], ["Rh", "2c", 0, 0.5, 0.5], ["Rh", "8j", 0.0695, 0.2181, 0.5], ["Si", "4g", 0.377, 0.877, 0]], "relaxed_in": "r²SCAN", "starting_structure": "a calculated one from the Alexandria database"}, "ground_state": {"method": "r²SCAN", "program": "dft", "energy_above_hull_meV_per_atom": 35, "magnetic_order": "none"}, "notes_on_the_results": {"notes": ["At Y, Rh1, Rh2 and Si, a coarser mesh of k-points may change the gradient by up to a quarter, or by 0.04 × 10²¹ V/m² where it is small.", "Where the asymmetry is near 1, Vzz's sign and axis say little."]}, "run_times": {"this_property": ["r²SCAN single point with electric field gradients, 2 runs (20 atoms): 18 s (252 k-points) and 20 s (550 k-points) on 16 vCPUs (Intel Xeon)."]}}